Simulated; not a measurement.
{"formula": "Hf2MoCu", "space_group": "Fm-3m", "property": "relaxed structure and formation energy", "method": {"name": "r²SCAN", "program": "dft", "known_error": "On alloys and other crystals with few anions or none in our tests, it missed measured formation enthalpies by 0.05 eV per atom and volumes by 1.5% on average. Its competing phases and elements may have used any of our builds. Put on one zero, their energies agreed within 0.13 meV per atom in nine of ten, but about one magnetic run in fifty ended in another state."}, "notes": ["A learned potential took the relaxation's first steps, and DFT finished it. No distortion of lower symmetry was looked for, except any that an order of spins or orbitals brings, so the crystal may be unstable against one.", "The values with spin–orbit coupling rest on a further run, with no atom moved. All the others leave it out.", "The hull is built from a list of measured and predicted phases of these elements, in the same method. Most of those were relaxed by a learned potential and then loosely by DFT, which in a few left the potential's cell as it was.", "In our tests the cohesive energies of 22 transition metals missed by 0.4 eV per atom on average, and a compound carries its elements' errors in proportion.", "The states at the Fermi level are averaged over about 0.1 eV.", "The formation energy is relative to hcp Hf, bcc Mo and fcc Cu.", "Our list of phases has no other structure of this formula, so none was compared."], "values": {"formation_energy_eV_per_atom": -0.094, "energy_above_hull_meV_per_atom": 70, "cohesive_energy_eV_per_atom": 5.66, "band_gap_eV": 0.0, "states_at_fermi_level_per_eV_per_atom": 0.64, "unenhanced_sommerfeld_coefficient_mJ_per_K2_per_mol_of_atoms": 1.51, "density_g_per_cm3": 12.32, "volume_Å3_per_atom": 17.41, "magnetic_order": "none", "formation_energy_with_spin_orbit_eV_per_atom": -0.098, "band_gap_with_spin_orbit_eV": 0.0, "states_at_fermi_level_with_spin_orbit_per_eV_per_atom": 0.67, "dimensions_of_bonding": 3, "is_polar": false, "nearest_neighbours_Å": {"Hf–Cu": 2.83, "Hf–Mo": 2.83}, "neighbours": {"Hf": "4 Cu at 2.83 Å, 4 Mo at 2.83 Å and 6 Hf at 3.27 Å", "Mo": "8 Hf at 2.83 Å and 6 Cu at 3.27 Å", "Cu": "8 Hf at 2.83 Å and 6 Mo at 3.27 Å"}, "lowest_mixture_of_other_formulas": [{"formula": "Hf2Cu", "space_group": "I4/mmm", "share_of_atoms": 0.462, "formation_energy_eV_per_atom": -0.153, "structure_is_from": "the Materials Project"}, {"formula": "HfMo2", "space_group": "Fd-3m", "share_of_atoms": 0.375, "formation_energy_eV_per_atom": -0.166, "structure_is_from": "the Materials Project"}, {"formula": "Hf7Cu10", "space_group": "Cmce", "share_of_atoms": 0.164, "formation_energy_eV_per_atom": -0.19, "structure_is_from": "the Materials Project"}], "energy_above_that_mixture_meV_per_atom": 70}, "structure": {"cell": {"a": 6.531}, "sites": [["Hf", "8c", 0.25, 0.25, 0.25], ["Mo", "4a", 0, 0, 0], ["Cu", "4b", 0.5, 0.5, 0.5]], "relaxed_in": "r²SCAN", "before_relaxation": {"source": "a calculated one from the Alexandria database", "space_group": "Fm-3m", "cell": {"a": 6.564}, "sites": [["Hf", "8c", 0.25, 0.25, 0.25], ["Mo", "4a", 0, 0, 0], ["Cu", "4b", 0.5, 0.5, 0.5]]}}, "notes_on_the_results": {"notes": ["No lower state came from starting with parallel or opposed spins."]}, "run_times": {"relaxation_and_ground_state": ["The learned potential PET-MAD, first guess at the structure, which DFT may not use (4 atoms): 10 s on 4 vCPUs (AMD EPYC).", "r²SCAN single point, 7 runs: from 6 s (4 atoms, 5×5×5 k-mesh, spin-polarised) to 32 s (8 atoms, 256 k-points, spin-polarised, light settings) on 4 vCPUs, summing to 82 s.", "r²SCAN relaxation, 2 runs (4 atoms, 4 steps): 8 s (8×8×8 k-mesh) and 19 s (15×15×15 k-mesh) on 4 vCPUs.", "r²SCAN single point with band energies (4 atoms, 9×9×9 k-mesh, bands at 108 k-points): 8 s on 4 vCPUs (AMD EPYC).", "r²SCAN single point with density of states (4 atoms, 2,000 k-points): 24 s on 4 vCPUs (Intel Xeon).", "r²SCAN+SOC single point with density of states (4 atoms, 2,000 k-points): 7 s on 16 vCPUs (AMD EPYC).", "Together these used 12 vCPU-minutes."]}}